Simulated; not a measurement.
{"formula": "BaPdF5", "space_group": "C2/c", "property": "dielectric response", "method": {"name": "r²SCAN finite displacements for the vibrations and the Born charges, by forces and Berry phases, and HSE06 perturbation theory for the electronic permittivity, at 0 K, in its magnetic order", "program": "dft", "known_error": "In our tests of this method on magnetic insulators in which HSE06 gave a value, most of them with a U, the electronic permittivity was typically 5% from the measured one (12 crystals, whose mean errors reached 10%), and the static one typically 7% (15, many measured at room temperature, whose mean errors reached 21%), but no tested crystal had a moment on a 4d or 5d metal."}, "notes": ["Perturbation theory here doesn't take r²SCAN with spin, so the electronic permittivity is HSE06's, on the same structure.", "The indices and the reflectance, at normal incidence, hold well below the gap and above the vibrations, and the polarisability is by Clausius and Mossotti's relation. A single permittivity is a mean over directions, and the single index and the reflectance follow from the mean electronic permittivity. The principal indices are listed lowest first, and the birefringence is their spread.", "Tensors have x along a and y in the plane of a and b, and a Born tensor is that of the atom at its site's listed position, with a row for each direction of the field. An element's sites are numbered in the structure's order.", "The listed frequencies are harmonic, at Γ and transverse, with each degenerate set given once. Stability away from Γ wasn't calculated.", "The remaining notes are on the crystal's structure and ground state.", "r²SCAN can choose the wrong magnetic order, or give one to a crystal that really has none."], "caution": "Some of these results are doubtful; see the notes after them.", "structure": {"cell": {"a": 8.853, "b": 5.747, "c": 8.896, "beta": 114.31}, "sites": [["Ba", "4e", 0, 0.4901, 0.25], ["Pd", "4a", 0, 0, 0], ["F", "4e", 0, 0.9824, 0.25], ["F", "8f", 0.1242, 0.2919, 0.5508], ["F", "8f", 0.1924, 0.194, 0.1148]], "relaxed_in": "r²SCAN", "starting_structure": "a calculated one from the Alexandria database"}, "values": {"static_permittivity": 8.67, "electronic_permittivity": 3.36, "ionic_permittivity": 5.31, "refractive_index": 1.83, "principal_refractive_indices": [1.619, 1.68, 2.154], "birefringence": 0.535, "reflectance_below_the_gap": 0.087, "electronic_polarisability_Å3_per_formula_unit": 10.8, "static_permittivity_tensor": [[8.14, 0, -1.16], [0, 7.57, 0], [-1.16, 0, 10.3]], "electronic_permittivity_tensor": [[2.9, 0, -0.69], [0, 2.82, 0], [-0.69, 0, 4.36]], "born_charges_e": [{"site": "Ba", "mean": 2.72, "tensor": [[2.59, 0, -0.04], [0, 2.87, 0], [-0.08, 0, 2.71]]}, {"site": "Pd", "mean": 2.94, "tensor": [[2.42, 0.14, -0.21], [0, 2.91, 0.08], [-0.11, 0.14, 3.49]]}, {"site": "F1", "mean": -1.51, "tensor": [[-0.91, 0, 0.96], [0, -1.0, 0], [0.86, 0, -2.62]]}, {"site": "F2", "mean": -1.05, "tensor": [[-0.77, -0.31, 0.05], [-0.29, -1.47, -0.13], [0.08, -0.12, -0.92]]}, {"site": "F3", "mean": -1.02, "tensor": [[-1.28, -0.21, -0.41], [-0.29, -0.92, -0.3], [-0.42, -0.25, -0.87]]}], "infrared_active_frequencies_cm-1": [85, 90, 92, 107, 115, 147, 189, 203, 228, 238, 238, 242, 269, 282, 295, 309, 331, 536, 537, 559, 576], "permittivity_that_each_adds": [0.18, 1.29, 0.0, 0.79, 1.21, 0.01, 0.01, 0.02, 0.03, 0.09, 0.02, 0.09, 0.24, 0.08, 0.09, 0.0, 0.76, 0.19, 0.06, 0.12, 0.01], "other_optical_frequencies_cm-1": [33, 78, 96, 123, 143, 154, 159, 182, 216, 235, 238, 248, 256, 260, 452, 458, 518, 534], "highest_polar_longitudinal_frequency_cm-1": 609}, "ground_state": {"method": "r²SCAN", "program": "dft", "energy_above_hull_meV_per_atom": 15, "magnetic_order": "antiferromagnetic"}, "notes_on_the_results": {"notes": ["Of the 5.31 that the ions add to the mean permittivity, 1.29 comes from the vibration at 90 cm⁻¹ (kinetic energy 57% Ba, 24% Pd and 18% F), 1.21 from that at 115 cm⁻¹ (58% Ba, 22% Pd and 20% F) and 0.79 from that at 107 cm⁻¹ (51% Ba, 27% Pd and 22% F). The lowest vibration that adds 0.1 or more is at 85 cm⁻¹ (53% Pd and 41% F), and adds 0.18. The polar vibrations' mean frequency, weighted by what each adds and taken over inverse squares, is 121 cm⁻¹.", "The lowest optical vibration's kinetic energy is 71% Ba and 29% F, and the highest one's 73% F and 27% Pd.", "Where the gap without exact exchange is narrow or closed, as it is here, HSE06's electronic permittivity can be far off.", "Whether it has a gap depends on its magnetic state, since it is a metal in at least one other that was tried.", "The structure's symmetry forbids piezoelectricity.", "For comparison, the crystal was relaxed again and calculated wholly in PBEsol, with a U of 3.5 eV on Pd. Its volume there is 0.2% smaller. Its gap on the k-mesh is then 1.56 eV. That gives a mean electronic permittivity of 4.94 and a static one of 10.6, with the lowest vibration at 38 cm⁻¹. That relaxation, and any run in PBEsol with phonons or Berry phases, count in this record's times, but not in its values.", "The remaining notes are on the crystal's structure and ground state.", "Another structure of this formula, one built by analogy with a form of HgPdF₅, in space group P-1, lies 13 meV per atom below the crystal.", "Without a U, the gap in r²SCAN of a compound with moments on an open d shell can be several times too narrow."]}, "run_times": {"this_property": ["r²SCAN finite-difference Γ-point phonons with their ground state (14 atoms, 120 k-points, spin-polarised): 11 min on 16 vCPUs (Intel Xeon).", "r²SCAN single point with Berry-phase polarisation, 22 runs (14 atoms, 7×7×7 k-mesh, spin-polarised): 27 to 70 s each on 16 vCPUs, summing to 17 min.", "HSE06 single point (14 atoms, 48 k-points, spin-polarised): 63 s on 16 vCPUs (Intel Xeon).", "HSE06 DFPT permittivity and Born charges with their ground state (14 atoms, 48 k-points, further k-points of its own for the field's response, spin-polarised): 66 min on 32 vCPUs (Intel Xeon).", "PBEsol+U single point, 4 runs (14 atoms, spin-polarised): from 10 s (30 k-points, light settings) to 19 s (48 k-points) on 4 vCPUs (AMD EPYC), summing to 54 s.", "PBEsol+U single point (14 atoms, 192 k-points, spin-polarised): 19 s on 16 vCPUs (AMD EPYC).", "PBEsol+U search for the lowest filling of the orbitals, 2 runs (14 atoms, 15 k-points, spin-polarised, light settings): 7 to 9 s each on 4 vCPUs (AMD EPYC).", "PBEsol+U relaxation (14 atoms, 48 k-points, spin-polarised, 6 steps): 14 s on 16 vCPUs (AMD EPYC).", "PBEsol+U single point with band energies, 2 runs (14 atoms, 192 k-points, spin-polarised): 20 s (bands at 36 k-points) and 31 s (bands at 178 k-points) on 16 vCPUs (AMD EPYC).", "PBEsol+U DFPT Γ-point phonons, permittivity and Born charges with their ground state (14 atoms, 75 k-points, further k-points of its own for the field's response, spin-polarised): 2.1 min on 16 vCPUs (AMD EPYC).", "Together these used 44 vCPU-hours."]}}